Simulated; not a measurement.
{"formula": "PtRh3Te8", "space_group": "C2/m", "property": "orbital make-up of the electronic states", "method": {"name": "r²SCAN+rVV10, with Löwdin's projections of the states", "program": "our DFT code", "known_error": "In our tests on 61 crystals, our DFT code and VASP agreed within 0.05 eV on a centre and 1 point on a share nine times in ten, but another choice of orbitals often changes a share by 10 to 60% of itself, and typically moves a centre by 0.1 eV, or by 0.3 for an early metal's d and 0.7 for a metal's p."}, "notes": ["Our DFT code projects the states on free atoms' orbitals, made orthogonal by Löwdin's method, and our own script averages over energy, so counts and shares are approximate.", "A shell's centre is the mean energy of the middle 80% of its filled states, over all its element's atoms, and its marks are the means around their 10% and 90% points. Its count includes its share of the bonds, so a formally empty shell has one too.", "Energies are from the Fermi level, and states are counted down to −12 eV, or −17 for Te 5s and Te 5p. A shell may have gaps between its marks, so its centre is a mean and needn't be a level. Weight in a distant band can pull a mark far out, and the centre too.", "Densities of states are of both spins, and are converged to about 5%, except beside narrow peaks and in dips. Those at the Fermi level are averaged over about 0.1 eV, so beside a steep edge they take in its tail.", "The rest of the states lies in shells that aren't named, such as most elements' outer s, or in no orbital, as between the atoms. Most metals' empty p shells aren't projected on, so their neighbours' counts and shares take in part of that weight.", "These states are calculated without spin–orbit coupling, which would split Pt 5d and Te 5p."], "values": {"filled_shells": {"Pt 5d": {"electrons_per_atom": 8.9, "centre_eV": -3.92, "lower_mark_eV": -5.7, "upper_mark_eV": -2.0}, "Rh 4d": {"electrons_per_atom": 8.4, "centre_eV": -2.59, "lower_mark_eV": -4.8, "upper_mark_eV": -1.0}, "Te 5s": {"electrons_per_atom": 1.8, "centre_eV": -11.52, "lower_mark_eV": -12.7, "upper_mark_eV": -7.1}, "Te 5p": {"electrons_per_atom": 4.1, "centre_eV": -3.29, "lower_mark_eV": -5.7, "upper_mark_eV": -0.6}}, "states_at_the_fermi_level_per_eV_per_atom": 0.42, "mean_states_per_eV_per_atom_in_ranges_from_the_fermi_level": {"−1.5 to 0 eV": 0.78, "−0.3 to 0 eV": 0.53, "0 to 0.3 eV": 0.32, "0 to 1.5 eV": 0.32}, "shares_at_the_fermi_level_percent": {"Te 5p": 75, "Rh 4d": 17, "Pt 5d": 2, "Te 5s": 2, "the rest": 4}, "states_at_the_fermi_level_per_eV_per_atom_of_its_element": {"Pt 5d": 0.11, "Rh 4d": 0.29, "Te 5s": 0.012, "Te 5p": 0.46}}, "structure": {"cell": {"a": 10.689, "b": 7.932, "c": 8.68, "beta": 127.73}, "sites": [["Pt", "2a", 0, 0, 0], ["Rh", "2b", 0, 0.5, 0], ["Rh", "4f", 0.25, 0.25, 0.5], ["Te", "4i", 0.0433, 0, 0.3396], ["Te", "4i", 0.4594, 0, 0.665], ["Te", "8j", 0.2105, 0.2535, 0.1677]], "relaxed_in": "r²SCAN+rVV10", "starting_structure": "a calculated one from the Alexandria database"}, "ground_state": {"method": "r²SCAN+rVV10", "program": "our DFT code", "energy_above_hull_meV_per_atom": 18, "magnetic_order": "none"}, "notes_on_the_results": {"notes": ["Within 1.5 eV of the Fermi level the density of states, per eV and atom and averaged over about 0.1 eV, is highest (1.24) at the lower end of that range. Within 1.5 eV of the Fermi level it is lowest (0.18) at +0.55 eV."]}, "run_times": {"this_property": ["Our DFT code, r²SCAN+rVV10 single point with density of states (12 atoms, 6×6×6 k-mesh, 12×12×12 k-mesh for the density of states): 70 s on 16 vCPUs (AMD EPYC)."]}}